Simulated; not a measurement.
{"formula": "CaRh4In8", "space_group": "I4/mmm", "property": "relaxed structure and formation energy", "method": {"name": "r²SCAN", "program": "dft", "known_error": "On alloys and other crystals with few anions or none in our tests, it missed measured formation enthalpies by 0.05 eV per atom and volumes by 1.5% on average. Its competing phases and elements may have used any of our builds. Put on one zero, their energies agreed within 0.13 meV per atom in nine of ten, but about one magnetic run in fifty ended in another state."}, "notes": ["A learned potential took the relaxation's first steps, and DFT finished it. No distortion of lower symmetry was looked for, except any that an order of spins or orbitals brings, so the crystal may be unstable against one.", "The hull is built from a list of measured and predicted phases of these elements, in the same method. Most of those were relaxed by a learned potential and then loosely by DFT, which in a few left the potential's cell as it was.", "In our tests the cohesive energies of 22 transition metals missed by 0.4 eV per atom on average, and a compound carries its elements' errors in proportion.", "The states at the Fermi level are averaged over about 0.1 eV.", "A label such as In1 counts that element's sites, in the structure's order.", "The formation energy is relative to fcc Ca, fcc Rh and tetragonal In.", "Our list of phases has no other structure of this formula, so none was compared."], "structure": {"cell": {"a": 9.379, "c": 5.836}, "sites": [["Ca", "2a", 0, 0, 0], ["Rh", "8f", 0.25, 0.25, 0.25], ["In", "8i", 0.3323, 0, 0], ["In", "8j", 0.2758, 0.5, 0]], "relaxed_in": "r²SCAN", "before_relaxation": {"source": "a calculated one from the Alexandria database", "space_group": "I4/mmm", "cell": {"a": 9.485, "c": 5.857}, "sites": [["Ca", "2a", 0, 0, 0], ["Rh", "8f", 0.25, 0.25, 0.25], ["In", "8i", 0.3327, 0, 0], ["In", "8j", 0.2766, 0.5, 0]]}}, "values": {"formation_energy_eV_per_atom": -0.451, "energy_above_hull_meV_per_atom": 57, "cohesive_energy_eV_per_atom": 3.76, "band_gap_eV": 0.0, "states_at_fermi_level_per_eV_per_atom": 0.48, "unenhanced_sommerfeld_coefficient_mJ_per_K2_per_mol_of_atoms": 1.13, "density_g_per_cm3": 8.86, "volume_Å3_per_atom": 19.74, "magnetic_order": "none", "dimensions_of_bonding": 3, "is_polar": false, "nearest_neighbours_Å": {"Rh–In": 2.77, "Ca–In": 3.12}, "neighbours": {"Ca": "12 In (4 at 3.12 and 8 at 3.60 Å) and 8 Rh at 3.62 Å", "Rh": "8 In (4 at 2.77 and 4 at 2.87 Å), 2 Rh at 2.92 Å and 2 Ca at 3.62 Å [distorted icosahedron]", "In1": "4 Rh at 2.87 Å, 9 In (5 at 3.03 to 3.15 and 4 at 3.67 Å) and 1 Ca at 3.12 Å", "In2": "4 Rh at 2.77 Å, 6 In (2 at 2.97, 2 at 3.03 and 2 at 3.09 Å) and 2 Ca at 3.60 Å [distorted icosahedron]"}, "lowest_mixture_of_other_formulas": [{"formula": "Rh5In6", "space_group": "P-3m1", "share_of_atoms": 0.47, "formation_energy_eV_per_atom": -0.512, "structure_is_from": "our own calculations"}, {"formula": "CaRhIn4", "space_group": "Pmma", "share_of_atoms": 0.462, "formation_energy_eV_per_atom": -0.523, "structure_is_from": "the Materials Project"}, {"formula": "RhIn3", "space_group": "P4_2/mnm", "share_of_atoms": 0.068, "formation_energy_eV_per_atom": -0.392, "structure_is_from": "the Materials Project"}], "energy_above_that_mixture_meV_per_atom": 57}, "notes_on_the_results": {"notes": ["No lower state came from starting with parallel or opposed spins."]}, "run_times": {"relaxation_and_ground_state": ["The learned potential PET-MAD, first guess at the structure, which DFT may not use (13 atoms): 17 s on 4 vCPUs (Intel Xeon).", "r²SCAN single point, 7 runs (13 atoms): from 14 s (160 k-points, light settings) to 40 s (160 k-points, spin-polarised, light settings) on 4 vCPUs (Intel Xeon), summing to 3.4 min.", "r²SCAN single point, 5 runs (spin-polarised, light settings): from 10 s (13 atoms, 160 k-points) to 27 s (26 atoms, 108 k-points) on 16 vCPUs, summing to 91 s.", "r²SCAN relaxation (13 atoms, 160 k-points, 4 steps): 20 s on 16 vCPUs (Intel Xeon).", "r²SCAN single point with band energies (13 atoms, 180 k-points, bands at 94 k-points): 21 s on 16 vCPUs (Intel Xeon).", "Together these used 50 vCPU-minutes."]}}